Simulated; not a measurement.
{"formula": "Ca2Pt2Ga", "space_group": "C2/c", "property": "electron–phonon coupling and superconductivity", "method": {"name": "Harmonic phonons and their coupling to the electrons by linear response in PBEsol, with spin–orbit coupling, and then the isotropic Eliashberg equations, with an assumed μ* of 0.13, the conventional value (arXiv:cond-mat/9604124), which we take at the phonons' root mean square energy", "program": "dft", "known_error": "In our tests on 11 heavy superconductors it gave 0.4 to 3.4 times the measured transition temperatures, and typically 0.8 times."}, "notes": ["The mesh of phonons stands for a supercell 11 Å wide. The electrons' smearing of 0.4 eV, with which the phonons were calculated, can hide a weak charge-density wave. For the sums over the Fermi surface, the phonons and their coupling were interpolated onto a much denser mesh.", "A transition temperature of zero means that none was found down to 0.1 K.", "It's in PBEsol since we don't run r²SCAN's linear response with spin–orbit coupling."], "caution": "Some of these results are doubtful; see the notes after them.", "values": {"electron_phonon_coupling_lambda": 0.25, "lambda_by_the_element_that_moves": {"Ca": 0.07, "Pt": 0.14, "Ga": 0.05}, "three_lowest_branches_share_of_lambda_percent": 13, "most_strongly_coupled_share_of_the_zone_that_gives_half_of_lambda_percent": 36, "superconducting_temperature_K": 0.0, "superconducting_temperature_at_other_mu_star_K": {"0.10": 0, "0.16": 0}, "superconducting_temperature_anisotropic_K": 0.0, "sommerfeld_coefficient_with_phonon_enhancement_mJ_per_K2_per_mol_of_formula_units": 5.1, "states_of_both_spins_at_fermi_level_per_eV_per_atom": 0.34, "plasma_energy_eV": 2.1, "root_mean_square_fermi_speed_1e6_m_per_s": 0.32, "coupling_weighted_logarithmic_mean_phonon_energy_meV": 13, "coupling_weighted_root_mean_square_phonon_energy_meV": 16, "lambda_times_mean_square_phonon_energy_meV2": 61, "phonon_energy_below_which_half_of_lambda_lies_meV": 12, "highest_phonon_energy_meV": 30}, "structure": {"cell": {"a": 9.816, "b": 5.656, "c": 7.786, "beta": 102.49}, "sites": [["Ca", "8f", 0.1499, 0.1365, 0.1496], ["Pt", "8f", 0.1303, 0.3658, 0.5031], ["Ga", "4e", 0, 0.6264, 0.25]], "relaxed_in": "r²SCAN", "starting_structure": "a calculated one from the Materials Project"}, "ground_state": {"method": "r²SCAN", "program": "dft", "energy_above_hull_meV_per_atom": 0, "magnetic_order": "none"}, "notes_on_the_results": {"notes": ["The values aren't for the structure given, but for the one to which it relaxes again in PBEsol without spin–orbit coupling, where its volume is 2.0% smaller.", "With an eighth of the points on the mesh for the Fermi surface, λ comes out 1% lower. The full mesh's density of states is within 3% of the converged one. The phonons' own mesh wasn't refined. The phonons were calculated directly at none of the wavevectors that would double the primitive cell, so an instability there could be missed."]}, "run_times": {"this_property": ["PBEsol single point, 2 runs (10 atoms): 9 s (48 k-points) and 38 s (450 k-points) on 4 vCPUs (Intel Xeon).", "PBEsol relaxation (10 atoms, 200 k-points, 5 steps): 11 s on 16 vCPUs (Intel Xeon).", "PBEsol+SOC DFPT electron–phonon coupling with its ground state, Boltzmann resistivity and Eliashberg equations (10 atoms, 243 k-points, 9-point q-mesh, 4,608-point fine k- and q-mesh): 4.5 h on 60 vCPUs (Intel Xeon).", "Together these used 269 vCPU-hours."]}}